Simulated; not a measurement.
{"fragment": "SiCl", "formula": "SiCl", "face": "C49-TiSi₂(021)", "about": "Part of a network of reactions for the thermal atomic layer deposition of TiSi2 on itself. The slab was cut from the crystal at rev-vdW-DF2's lattice (a = 3.537, b = 13.585, c = 3.572 Å), and is 8.6 Å thick, with its lowest 56% of atoms held and Si outermost. In rev-vdW-DF2 it had the lowest surface energy, by only 0.1%, of 34 endings of 9 low-index faces that aren't polar, each in its smallest cell, at chemical potentials midway between those of the film's equilibria with its two neighbouring solids. In rev-vdW-DF2's tests of this slab with Cl, CO and an adatom, a finer k-mesh than the energies' moved an energy of adsorption by up to 0.010 eV (0.7%), a wider cell (where the site was the same) by 0.01 eV (0.8%), and more held layers by 0.04 eV (3.3%), where the percentages are of those energies' mean size. By rev-vdW-DF2's static energies this ending would take up more Si even at the film's Si-poor limit, so a lone fragment here binds to a face that would probably be partly covered. The solid TiSi2 of a cycle's reactions is the usual form, against which this one's static energy is -0.015 eV an atom in rev-vdW-DF2. The film is taken to be this form of the crystal, though it may grow in another, or be amorphous.", "method": "Plane-wave PAW DFT. rev-vdW-DF2 made the structures and vibrations, from starts that learned potentials proposed, and r²SCAN+rVV10, optB88-vdW and RPBE are single points on those structures. optB88-vdW is close kin to rev-vdW-DF2, so their agreement shows little, and RPBE has no dispersion, so it binds large fragments too weakly. A star marks what is adsorbed. Each fragment is alone in its cell on a clean face, where a film that grows is crowded and rough. Energies are electronic, with no zero-point energy unless they say so. The slab is Ti30Si60, with its lowest 50 atoms held, in a cell of 1.36 nm² by 25 Å, with a dipole correction. Its k-mesh is 2×2 shifted for structures and 3×3 for energies, which are extrapolated from a Gaussian smearing of 0.2 eV. Each energy had a search for lower electronic states. rev-vdW-DF2's also tested for a magnet, and the other methods have spin only where it found one. Free molecules and solids were relaxed in rev-vdW-DF2 too, in cells and meshes of their own, and each method has one cutoff for them and the slab. Atoms count as bonded within 1.22 times the sum of their covalent radii plus 0.1 Å, and hollows of different stacking aren't told apart. Wavenumbers are with the slab held still, so by the reduced mass the stretch of a bond to one of its atoms is too low, by up to about half where that atom is much the lighter.", "search": "The learned potential PET-MAD relaxed 40 starts, which were made by docking it at random sites. It then tried 16 changes to the lowest. Another learned potential relaxed 48 more starts. DFT relaxed 2 of the proposed structures.", "known_errors": ["Against 9 binding energies of H, O and small molecules on Ru, Rh and Ir, derived from measurements, the mean absolute error was 0.33 eV (29% of the mean size) in rev-vdW-DF2, 0.49 (43%) in r²SCAN+rVV10, 0.33 (29%) in optB88-vdW and 0.29 (25%) in RPBE. In rev-vdW-DF2, all of them were too strong. RPBE's error is mostly that of NH₃ and two alkanes, which it binds too weakly or not at all. In rev-vdW-DF2, 7 differences between them of over 0.2 eV (0.61 on average) were 25% off, and 100% had the right sign. So rev-vdW-DF2 missed our pass mark (0.2 eV and 25%, with differences under 50% off and 85% right in sign). Trends between faces are barely tested. No measured case had a halogen, a precursor or a large ligand, or was on Mo or a compound.", "A random 75 early fragments were searched again, about three times as hard and from another seed. In rev-vdW-DF2 that found a state over 0.1 eV lower (3% of a mean formation energy) in 6 of them, by at most 0.8 eV. The larger ones among them had had about 50 to 65 starts on PET-MAD, where later ones have 112."], "first_starts_that_became_something_else_on_PET-MAD": {"Cl* + Si*": 4}, "formation_energy_eV": {"reaction": "SiH4(g) + HCl(g) → SiCl* + 2.5 H2(g)", "rev-vdW-DF2": -1.55, "r²SCAN+rVV10": -1.58, "optB88-vdW": -1.42, "RPBE": -1.09, "range": "0.49 eV, 35% of their mean size (0.16 eV without RPBE)", "signs": "agree"}, "in_rev-vdW-DF2": {"bonded": "Si to 4 Si and 2 Ti", "bonds_to_the_slab_Å": {"Si1–Si(s)": [2.51, 2.51, 2.77, 2.78], "Si1–Ti(s)": [2.68, 2.68]}, "own_bonds_Å": {"Si1–Cl2": 2.09}, "bader_charge_e": -0.27, "bader_charges_e": {"Si1": 0.46, "Cl2": -0.73}, "work_function_eV": {"clean": 4.95, "with_it": 5.01}, "d_band_centre_of_the_bonded_atoms_when_clean_eV": 1.01, "largest_move_of_a_slab_atom_Å": 0.19, "wavenumbers_cm-1": "65 68 147 165 244 504", "poses_and_their_eV_above_it_on_the_structures_mesh": [["Si to 4 Si and 2 Ti", 0.0], ["Si to 2 Si and 1 Ti", 0.26]], "structure_Å": "Si1 0.00 0.00 0.65; Cl2 0.10 0.11 2.73; Si(s) -0.52 -0.60 -2.02; Ti(s) -0.67 1.92 -1.10; Ti(s) 2.00 -0.39 -1.10; Si(s) -2.29 -0.09 -0.36; Si(s) 0.24 -2.28 -0.36; Si(s) 1.78 2.05 0.06"}, "run_times": ["a search for a fragment's poses with the learned potential PET-MAD (92 atoms): 166 s on 16 vCPUs (AMD EPYC).", "relaxations with a learned potential, and not DFT (92 atoms): 8 s on one shared H100.", "rev-vdW-DF2 relaxation of a slab, 3 runs (90 to 92 atoms): 52 to 71 s each on 16 vCPUs (AMD EPYC, Intel Xeon).", "rev-vdW-DF2 single point on a slab, with a search for lower electronic states, 3 runs (90 to 92 atoms): 31 to 283 s each on 16 vCPUs (AMD EPYC, Intel Xeon).", "r²SCAN+rVV10 single point on a slab, with a search for lower electronic states, 2 runs (90 to 92 atoms): 119 to 145 s each on 16 vCPUs (AMD EPYC).", "optB88-vdW single point on a slab, with a search for lower electronic states, 2 runs (90 to 92 atoms): 33 to 109 s each on 16 vCPUs (AMD EPYC, Intel Xeon).", "RPBE single point on a slab, with a search for lower electronic states, 2 runs (90 to 92 atoms): 44 to 192 s each on 16 vCPUs (AMD EPYC, Intel Xeon).", "rev-vdW-DF2 force constants of an adsorbate by finite differences in the DFT code (92 atoms): 329 s on 16 vCPUs (Intel Xeon)."]}